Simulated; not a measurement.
{"formula": "MoCrIr6", "space_group": "P4/mmm", "property": "Mössbauer parameters", "of": {"nucleus": "193Ir"}, "method": {"name": "r²SCAN", "program": "dft", "known_error": "These runs use the DFT code's usual PAW data, as the ground state did."}, "notes": ["The hyperfine field rests on the calculated magnetic order, leaves out its orbital and dipolar parts, which can be as large, and isn't given as a value. It has hardly been tested at this nucleus, and may be several times off.", "Spin–orbit coupling is left out, which can move the gradients at and beside Ir. In our tests it moved some heavy elements' by next to nothing, and Bi's in Bi₂Se₃ by over half.", "The gradients are those of the magnetic state, whose order, uneven filling of the orbitals or slight distortion can give a site a gradient or an asymmetry that the structure's symmetry forbids.", "The remaining notes are on the crystal's structure and ground state.", "r²SCAN puts the magnetic metals Cr, Fe and Co too low in energy beside many of their compounds, so one that has been made can seem unstable, most of all where that element is among its competing phases.", "r²SCAN can give a metal moments that are too large, or that the real one lacks, and can choose the wrong order."], "caution": "Some of these results are doubtful; see the notes after them.", "values": {"sites": {"Ir1": {"isomer_shift_mm_per_s": 0.58, "quadrupole_splitting_mm_per_s": 0.4, "Vzz_1e21_V_per_m2": 2.58, "asymmetry": 0.15, "Vzz_axis": "at right angles to c (towards a neighbouring Cr)", "contact_hyperfine_field_T": null}, "Ir2": {"isomer_shift_mm_per_s": 0.58, "quadrupole_splitting_mm_per_s": -0.32, "Vzz_1e21_V_per_m2": -2.05, "asymmetry": 0.36, "Vzz_axis": "at right angles to c", "contact_hyperfine_field_T": null}}, "mean_isomer_shift_mm_per_s": 0.58}, "structure": {"cell": {"a": 5.429, "c": 3.841}, "sites": [["Mo", "1a", 0, 0, 0], ["Cr", "1c", 0.5, 0.5, 0], ["Ir", "2f", 0, 0.5, 0], ["Ir", "4k", 0.2498, 0.2498, 0.5]], "relaxed_in": "r²SCAN", "starting_structure": "a calculated one from the Alexandria database"}, "ground_state": {"method": "r²SCAN", "program": "dft", "energy_above_hull_meV_per_atom": 9, "magnetic_order": "ferromagnetic"}, "notes_on_the_results": {"notes": ["The parameters are for atoms at rest. Velocities are for the γ ray of 73 keV. The splitting has the sign of eQVzz, for the ground level's tabulated quadrupole moment Q of +751 mb (Stone, IAEA, INDC(NDS)-0833, 2021). A site's number counts its element's sites in the structure's order.", "At Ir1 the calculation gives a contact hyperfine field of −31.5 T, counted as positive along the crystal's net spin moment.", "At Ir2, a coarser mesh of k-points changes the quadrupole splitting by 0.02 mm/s.", "At Ir2 the calculation gives a contact hyperfine field of −29.5 T, counted as positive along the crystal's net spin moment.", "By Löwdin's projections in the DFT code, Ir1's d orbitals hold 7.87 electrons, and dxy + dx²−y² − (dxz + dyz)/2 − dz² is −0.06, with z along the axis of Vzz; Ir2's d orbitals hold 7.87 electrons, and dxy + dx²−y² − (dxz + dyz)/2 − dz² is +0.04, with z along the axis of Vzz. These counts move charge from anions to cations, so they compare only between sites with like neighbours, and to about 0.03 electron. A positive imbalance makes Vzz more positive, but uneven p orbitals, which aren't counted, often outweigh it.", "The isomer shift is against Ir metal, from the density at the nucleus by a straight line that is fitted to the measured shifts of 7 sites. So few sites make the known error itself unsure, and five of them are complex ions, which we calculated in salts of our own choice."]}, "run_times": {"this_property": ["r²SCAN single point with electric field gradients (8 atoms, 3,388 k-points, spin-polarised): 40 s on 16 vCPUs (Intel Xeon).", "r²SCAN single point with electric field gradients on a coarser k-mesh as a check (8 atoms, 1,620 k-points, spin-polarised): 4.1 min on 4 vCPUs (Intel Xeon).", "r²SCAN single point (8 atoms, 784 k-points, spin-polarised): 1.7 min on 4 vCPUs (Intel Xeon).", "Together these used 34 vCPU-minutes."]}}